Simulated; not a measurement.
{"formula": "Hf3Co4Zn", "space_group": "R-3m", "property": "optical response and colour of a metal", "method": {"name": "r²SCAN", "program": "dft", "known_error": "In our tests on 21 metals, its reflectance near 633 nm missed the measured one by 4 percentage points in the median, but by 19 to 28 in copper, TiN and AuAl₂, and in an earlier test by 38 in VN."}, "notes": ["The spectrum is that of independent particles, without local fields or spin–orbit coupling. The free electrons' damping isn't calculated, but taken as 0.1 eV. The transitions between bands are smeared by 0.1 eV, and their lifetimes, which would smooth peaks and dips, are left out.", "A reflectance is a flat surface's at normal incidence, and the colour is that of its mirror reflection in daylight. They and ε are means over polarisations. The film is free-standing and has that mean ε, and the sunlight is AM1.5G. The sphere is far smaller than the wavelength, and a value for a range is a mean over photon energy.", "These are the figures of the magnetic order that is given, and can change much with that order. The plasma energy and colour can be far off if the moments are false.", "The lowest plasmon is taken as the first energy at which ε₁ rises through zero with an ε₂ under 2, or under 5 if that zero is sharp. The strongest peak of energy loss can lie far higher. Over 8 eV ε₁ often grazes zero, so the plasmon can be many eV wide, and another zero could have counted. Its energy hasn't been tested against measurement.", "The remaining notes are on the crystal's structure and ground state.", "r²SCAN puts the magnetic metals Cr, Fe and Co too low in energy beside many of their compounds, so one that has been made can seem unstable, most of all where that element is among its competing phases.", "r²SCAN can give a metal moments that are too large, or that the real one lacks, and can choose the wrong order."], "structure": {"cell": {"a": 4.349, "c": 21.427}, "sites": [["Hf", "3a", 0, 0, 0], ["Hf", "6c", 0, 0, 0.2432], ["Co", "6c", 0, 0, 0.1225], ["Co", "6c", 0, 0, 0.3739], ["Zn", "3b", 0, 0, 0.5]], "relaxed_in": "r²SCAN", "starting_structure": "a calculated one from the Alexandria database"}, "values": {"unscreened_plasma_energy_of_free_electrons_eV": 3.6, "polarisation_of_plasmon_and_onset": "none, as they are those of the mean ε", "lowest_plasmon_eV": 15.0, "interband_onset_eV": null, "reflectance_percent": {"450 nm": 49, "550 nm": 48, "633 nm": 47, "650 nm": 48}, "permittivity_at_633_nm": {"ε1": 9.2, "ε2": 18}, "interband_ε2": {"0.5 eV": 53, "0.75 eV": 26, "1 eV": 14, "1.25 eV": 12, "1.5 eV": 16, "2 eV": 18, "3 eV": 17, "5 eV": 12}, "colour_CIELAB": {"L*": 75, "a*": -1, "b*": -1, "C*": 1}, "sunlight_absorbed_by_an_opaque_piece_percent": 49, "daylight_through_a_10_nm_film_percent": 23, "width_of_hyperbolic_range_eV": 0.0, "absorption_of_a_small_sphere_in_water_um2_per_um3": {"400 to 700 nm": 11, "700 to 1350 nm": 6.2}, "mean_interband_ε2_from_800_to_2500_nm": 21}, "ground_state": {"method": "r²SCAN", "program": "dft", "energy_above_hull_meV_per_atom": 6, "magnetic_order": "ferromagnetic"}, "notes_on_the_results": {"notes": ["The mean ε₁ first rises through zero at 1.10 eV, but with an ε₂ of 12 that is too damped to count as a plasmon. The lowest zero that is sharp, or has little loss, is the plasmon at 15.00 eV.", "Up to 8 eV, the mean ε₂ of the transitions between bands has a local peak of 20 at 2.5 eV. It is already over 1 at 0.3 eV, the lowest energy that is looked at, so no onset is given. A clear window, in which it stays under 1 just above the plasmon, is looked for only where the plasmon lies under 5 eV.", "At 633 nm, depending on the polarisation, it reflects 46% across c and 50% along c, a contrast of 3 points by the unrounded values.", "Between 0.5 and 5 eV, a small sphere of it in water absorbs with its most prominent peak at 1.11 eV, where its cross-section for each volume is 8.4 μm² per μm³ and ε is −1.7 + 12i for the polarisation that absorbs most. By 5 eV that cross-section has risen further, to 44. The sphere's plasmon needs ε₁ near −3.5 and a small ε₂.", "From 4.23 eV to 4.60 eV, ε₁ is negative for one polarisation and positive for another, and that is the widest of several such stretches. But to count as hyperbolic it has to be larger in size than ε₂ in both, and no such range is 0.05 eV wide. Within that stretch it comes nearest at 4.47 eV, where ε is 0.82 + 14i across c and −0.85 + 14i along c."]}, "run_times": {"this_property": ["r²SCAN single point with independent-particle optics (8 atoms, 864 k-points, 153 bands, k·p interpolation between the k-points, spin-polarised): 84 s on 16 vCPUs (AMD EPYC)."]}}